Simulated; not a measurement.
{"material": "amorphous Ti₇₀Zr₃₀ oxide", "family": "amorphous high-κ oxides", "design": {"base": "Ti", "second": "Zr", "second_percent": 30, "third": null, "third_percent": 0, "fourth": null, "fourth_percent": 0, "nitrogen": 0}, "nominal_atomic_percent": {"O": 66.67, "Ti": 23.33, "Zr": 10.0}, "method": "The learned potential PET-MAD-S 1.6 cooled 6 melts of about 100 atoms (starting temperature 3300 to 3800 K) at 73 to 84 K/ps, with its pressure corrected to DFT's, to 45% of their starting temperature, and then to 300 K in a few ps. r²SCAN+rVV10 then relaxed each glass's atoms and volume at 0 K. Springs kept the hot anions from pairing. So fast a quench leaves more disorder than a real glass has, and the composition may really crystallise or unmix. VASP then calculated the cells in r²SCAN+rVV10 at one k-point, without spin. A cell counts as relaxed if no force is over 0.15 eV/Å. A learned potential proposes how the ions follow a strain or a field, and directions in which it slides are pinned. That can leave one cell's modulus a fifth too high. The moduli are Voigt's averages, an upper bound. Neighbours are counted within 1.32 times the cation's usual distance to its three nearest anions, and their means are over the cations. The mean bond length averages each kind of bond's median. The formation energy is from the elements' crystals and molecules, whose runs had their own cutoff and k-meshes, with no correction. The electrons' responses are plain r²SCAN's. The spectrum is of independent electrons on a finer mesh, with the empty bands raised by HSE06's shift. Tauc's line is fitted where α is 30,000 to 200,000 per cm, and no gap is given where it ends well below the cells' lowest transitions. The index is at 633 nm, from ε∞ in a finite field, with that spectrum's dispersion.", "check_against_measurements": {"summary": "Against measurements on dense films and bulk glasses of oxides and oxynitrides, this method's mean error, and its root-mean-square error in a change, were: density 1% low and 5% (45 cases); Young's modulus 18% low and 21% (29 cases); index 1% high and 3% (34 cases); dielectric constant κ 3% low and 37% (76 cases); Tauc gap 13% low and 23% (31 cases, and 1 with no value). Over amorphous materials of all sorts, they were 1% high and 2% for 50 bond lengths, and 1% high and 13% for 53 coordination numbers. No formation energy or thermal conductivity was compared.", "properties": {"density": {"bar": "met", "least_change_taken_as_resolved": "12%"}, "Young's modulus": {"bar": "missed, with an error in a change of 21% (23% among films), against a bar of 11% and 64% for predicting no change", "least_change_taken_as_resolved": "26%"}, "refractive index": {"bar": "missed, with an error in a change of 4.1% among films, against a bar of 3.5% and 19% for predicting no change", "least_change_taken_as_resolved": "7%"}, "dielectric constant κ": {"bar": "missed, with an error in a change of 37% (45% among films), against a bar of 15% and 90% for predicting no change", "least_change_taken_as_resolved": "57%"}, "Tauc gap": {"bar": "missed, with an error in a change of 23%, against a bar of 9% and 39% for predicting no change", "least_change_taken_as_resolved": "26%"}, "mean bond length": {"bar": "missed, with an error in a change of 2.7% among films, against a bar of 2% and 22% for predicting no change", "least_change_taken_as_resolved": "4%"}, "mean coordination number": {"bar": "missed, with an error in a change of 13% (15% among films), against a bar of 10% and 69% for predicting no change", "least_change_taken_as_resolved": "17%"}}}, "known_limit": "In the comparison with measurements, five of nine films with much La or Zr had a calculated κ of 1.6 to 1.8 times the measured one, though two of LaLuO₃ had a third too little. So a rise in κ that comes from adding either may not be real.", "density_g_per_cm3": {"mean": 4.47, "standard_error": 0.062, "cells": 6}, "youngs_modulus_gpa": {"mean": 136.626, "standard_error": 5.5, "cells": 6}, "refractive_index": {"mean": 2.348, "standard_error": 0.021, "cells": 4}, "static_dielectric_constant": {"mean": 27.964, "standard_error": 1.412, "cells": 4}, "tauc_gap_ev": {"mean": 4.092, "standard_error": 0.038, "cells": 4}, "mean_coordination": {"mean": 6.12, "standard_error": 0.043, "cells": 6}, "mean_bond_length_angstrom": {"mean": 2.018, "standard_error": 0.002, "cells": 6}, "formation_energy_ev_per_atom": {"mean": -3.41, "standard_error": 0.004, "cells": 6}, "reuss_lower_bound_on_youngs_modulus_gpa": 127.695, "neighbours": {"O": {"Ti": {"number": 1.998, "median_distance_angstrom": 1.94}, "Zr": {"number": 1.062, "median_distance_angstrom": 2.163}}, "Ti": {"O": {"number": 5.707, "median_distance_angstrom": 1.94}}, "Zr": {"O": {"number": 7.083, "median_distance_angstrom": 2.163}}}, "spectrum": {"note": "Near and below the gap it includes the defect states that so fast a quench leaves.", "photon_energy_ev": [3.1, 3.6, 4.1, 4.6, 5.1, 5.6, 6.1, 6.6, 7.1], "epsilon_2": [0.0, 0.0, 0.021, 0.959, 3.451, 5.686, 6.209, 6.055, 5.938]}, "notes_on_the_results": {"remarks": ["HSE06's highest filled and lowest empty levels at Γ, which may be a defect's, lie 4.10, 4.10, 4.06, 4.14 eV apart in the cells. It puts the six levels on each side of the gap 1.18 eV further apart, on average, than r²SCAN does.", "Tauc's line is fitted to the cells' mean r²SCAN spectrum of independent electrons, raised by that much, where α is 30,000 to 200,000 cm⁻¹. α first reaches 10,000 cm⁻¹ at 4.30 eV and 100,000 cm⁻¹ at 4.70 eV.", "The cells' own indices are 2.352, 2.322, 2.406, 2.312, and those cells' mean density is 4.432 g/cm³."]}, "run_times": ["melt and quench on the learned potential PET-MAD-S 1.6 (with VASP's single points, to correct its pressure), 5 runs (99 to 102 atoms): 5,714 to 7,668 s each on 4 vCPUs (AMD EPYC).", "r²SCAN+rVV10 relaxation in VASP, 6 runs (99 to 102 atoms): 330 to 1,988 s each on 16 vCPUs (AMD EPYC, Intel Xeon).", "r²SCAN response to a field in VASP, 4 runs (99 to 102 atoms): 1,062 to 1,463 s each on 16 vCPUs (AMD EPYC, Intel Xeon).", "r²SCAN+rVV10 force constants in VASP, 4 runs (99 to 102 atoms): 502 to 1,420 s each on 16 vCPUs (AMD EPYC).", "r²SCAN+rVV10 elastic constants in VASP, 6 runs (99 to 102 atoms): 657 to 2,928 s each on 16 vCPUs (AMD EPYC, Intel Xeon).", "HSE06 levels in VASP, 4 runs (99 to 102 atoms): 178 to 358 s each on 16 vCPUs (AMD EPYC, Intel Xeon).", "r²SCAN optical spectrum in VASP, 4 runs (99 to 102 atoms): 709 to 1,083 s each on 16 vCPUs (AMD EPYC, Intel Xeon).", "melt and quench on the learned potential PET-MAD-S 1.6 (99 atoms): 8,247 s on 4 vCPUs (AMD EPYC)."]}